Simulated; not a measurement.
{"formula": "Ni3S8", "space_group": "R-3", "property": "band gap", "method": {"name": "HSE06, without phonons or spin–orbit coupling", "program": "dft", "known_error": "In our tests HSE06 left no gap in two magnets that are measured to have one of about 1 eV or more."}, "notes": ["The calculation keeps the crystal's symmetry, so it could miss a gap that needs orbitals or charges to order, or atoms to pair.", "The remaining notes are on the crystal's structure and ground state.", "Without a U, r²SCAN can turn an insulating sulfide or selenide with moments into a metal, as r²SCAN did GaV₄S₈ in our tests, though most such metals had no gap in HSE06 either.", "r²SCAN can give a metal moments that are too large, or that the real one lacks, and can choose the wrong order."], "caution": "The crystal's structure or ground state is in some doubt; see the notes after the results.", "structure": {"cell": {"a": 8.011, "c": 9.628}, "sites": [["Ni", "9d", 0.5, 0, 0.5], ["S", "6c", 0, 0, 0.1074], ["S", "18f", 0.0283, 0.267, 0.3678]], "relaxed_in": "r²SCAN", "starting_structure": "a calculated one from the Alexandria database"}, "values": {"band_gap_eV": 0.0}, "ground_state": {"method": "r²SCAN", "program": "dft", "energy_above_hull_meV_per_atom": 55, "band_gap_eV": 0.0, "magnetic_order": "ferrimagnetic", "kind_of_order_is_decided_in_this_method": false}, "notes_on_the_results": {"notes": ["Neither spin has a gap at the Fermi level in HSE06.", "The remaining notes are on the crystal's structure and ground state.", "The magnetic order is undecided, since most of the net moment is that of Ni spins, alone or in chains or layers, on which the other spins' couplings largely cancel, and no order was obtained that differs only in that these alternate.", "In its magnetic order, a distortion strains the crystal by up to 0.3% and shifts atoms by up to 0.01 Å, which is averaged out in the structure that is given."]}, "run_times": {"this_property": ["HSE06 single point with band energies, 2 runs (11 atoms, 90 k-points, bands at 7 k-points, spin-polarised): 76 to 95 s each on 16 vCPUs (AMD EPYC).", "PBEsol+U single point, 6 runs (11 atoms, 16 k-points, spin-polarised): 8 to 12 s each on 4 vCPUs (AMD EPYC), summing to 58 s.", "PBEsol+U search for the lowest filling of the orbitals (11 atoms, 16 k-points, spin-polarised, light settings): 10 s on 4 vCPUs (AMD EPYC).", "Together these used 50 vCPU-minutes."]}}